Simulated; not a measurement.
{"formula": "AgAlP2S6", "space_group": "C2", "property": "one free layer's structure and bands, and the energy to peel it off the crystal", "method": {"name": "r²SCAN+rVV10, with HSE06 for the gap that is marked so", "program": "dft", "known_error": "In our tests its exfoliation energies lay within the wide scatter of measurements for three crystals and 35% under the one measurement for a fourth, the gaps of 11 monolayers were on average a fifth narrower than tunnelling spectra give on a substrate (which itself narrows them), and the ionisation energies of three dichalcogenides were within 0.15 eV of the usual values on a substrate, so that with the narrow gaps their affinities came out 0.4 to 0.6 eV too large, while wide-gap BN's ionisation energy was 1.5 eV too small. Those tests were all without HSE06."}, "notes": ["The layer's values leave out spin–orbit coupling.", "The shortest contact between the crystal's layers is S–S.", "The layer was relaxed with about 14 Å of vacuum between its images, keeping its symmetry, and wasn't tested for distortions or unstable vibrations. Its cell is converged to about 0.3% by its stress, with any steps made between relaxations in fixed cells.", "The space group and the ground state are the bulk crystal's, as are the sizes of the errors in the later notes, though their warnings about the method hold for the layer too.", "The remaining notes are on the crystal's structure and ground state.", "r²SCAN+rVV10 puts Cu's and Ag's filled d levels too high, so such a compound's gap is typically 0.6 to 1.1 eV too narrow, and can close."], "caution": "Some of these results are doubtful; see the notes after them.", "structure": {"free_layer": {"layer_group_in_its_standard_setting": "p312", "cell": {"a": 6.019, "b": 6.019, "gamma": 120.0}, "columns": ["element", "x", "y", "height_Å"], "atoms": [["Ag", 0.6667, 0.3333, 0.0], ["Al", 0.3333, 0.6667, 0.0], ["P", 0.0, 0.0, -1.097], ["P", 0.0, 0.0, 1.097], ["S", 0.0406, 0.3455, -1.619], ["S", 0.305, 0.9594, -1.619], ["S", 0.6545, 0.695, -1.619], ["S", 0.0406, 0.695, 1.619], ["S", 0.305, 0.3455, 1.619], ["S", 0.6545, 0.9594, 1.619]], "relaxed_in": "r²SCAN+rVV10"}, "bulk_crystal": {"cell": {"a": 6.016, "b": 10.429, "c": 6.762, "beta": 106.75}, "sites": [["Ag", "2a", 0, 0, 0], ["Al", "2a", 0, 0.666, 0], ["P", "4c", 0.0554, 0.3334, 0.1697], ["S", "4c", 0.2134, 0.506, 0.2516], ["S", "4c", 0.2265, 0.6803, 0.7514], ["S", "4c", 0.2549, 0.8131, 0.249]], "relaxed_in": "r²SCAN+rVV10", "starting_structure": "a calculated one, made by putting other elements into a structure from the Materials Project or the Crystallography Open Database and relaxing it with the learned potential PET-OMat"}}, "values": {"exfoliation_energy_meV_per_Å2": 16.7, "exfoliation_energy_meV_per_atom": 52, "layer_band_gap_eV": 2.5, "layer_gap_is_direct": false, "layer_least_direct_gap_eV": 2.71, "layer_valence_top_at": "M", "layer_conduction_bottom_at": "Γ", "layer_band_gap_hse06_eV": 3.18, "layer_ionisation_energy_eV": 6.09, "layer_electron_affinity_eV": 3.59, "layer_magnetic_order": "none", "layer_thickness_between_outermost_nuclei_Å": 3.24, "layer_strain_when_freed_percent": 0.0, "layer_spacing_in_the_crystal_Å": 6.47, "shortest_contact_between_layers_Å": 3.69}, "ground_state": {"method": "r²SCAN+rVV10", "program": "dft", "energy_above_hull_meV_per_atom": 0, "magnetic_order": "none"}, "notes_on_the_results": {"notes": ["Where the edges lie is less sure than the gap, since other valleys may come close.", "In HSE06, by the DFT code, at the same positions and without spin–orbit coupling, the layer's gap is 3.18 eV, indirect by 0.21 eV. The crystal's gap in HSE06 is 2.82 eV."]}, "run_times": {"this_property": ["r²SCAN+rVV10 single point, 9 runs (10 atoms): from 9 s to 24 s (both of those: 80 k-points) on 4 vCPUs, summing to 2.0 min.", "r²SCAN+rVV10 relaxation in a fixed cell, 2 runs (10 atoms, 16 k-points, cell with vacuum): 13 s (4 steps) and 16 s (5 steps) on 4 vCPUs (AMD EPYC).", "r²SCAN+rVV10 single point with band energies (10 atoms, 16 k-points, bands at 18 k-points, cell with vacuum): 21 s on 4 vCPUs (AMD EPYC).", "r²SCAN+rVV10 single point with band energies (10 atoms, 16 k-points, bands at 27 k-points, cell with vacuum): 14 s on 16 vCPUs (AMD EPYC).", "HSE06 single point with band energies, 2 runs (10 atoms, bands at 4 k-points): 23 s (48 k-points) and 54 s (32 k-points, cell with vacuum) on 16 vCPUs (AMD EPYC).", "Together these used 36 vCPU-minutes."]}}